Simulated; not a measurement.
{"formula": "Cu2SiS3", "space_group": "Cc", "property": "surface energy and band edges", "of": {"face": "(1 1 -1)", "terminations": ["2 Cu, with 2 S at 0.39 Å beneath it as cut", "S, with S at 0.11 Å and CuSi at 0.39 Å beneath it as cut"]}, "method": {"name": "r²SCAN on a slab", "program": "dft"}, "notes": ["The cut breaks 11.1 Cu–S (2.27 to 2.30 Å) and 2.2 Si–S (2.22 Å) bonds per nm², for the two new faces together.", "The slab's two sides differ, so its energy and stress are their means, and any pair of numbers is in the order of the terminations.", "The slab is bare and stoichiometric. A learned potential (PET-OMat) chose its cut.", "The remaining notes are on the crystal's structure and ground state.", "r²SCAN puts Cu's and Ag's filled d levels too high, so such a compound's gap is typically 0.6 to 1.1 eV too narrow, and can close."], "caution": "Some of these results are doubtful; see the notes after them.", "values": {"mean_surface_energy_J_per_m2": null, "ionisation_energy_eV": null, "electron_affinity_eV": null}, "structure": {"cell": {"a": 6.308, "b": 11.102, "c": 6.288, "beta": 108.31}, "sites": [["Cu", "4a", 0, 0.0875, 0], ["Cu", "4a", 0.0003, 0.2551, 0.4978], ["Si", "4a", 0.0216, 0.4152, 0.0203], ["S", "4a", 0.3716, 0.4158, 0.117], ["S", "4a", 0.3824, 0.2387, 0.6178], ["S", "4a", 0.3868, 0.0757, 0.1448]], "relaxed_in": "r²SCAN", "starting_structure": "a calculated one from the Materials Project", "slab": {"atoms": 60, "thickness_A": 23.2, "surface_cell": {"a": 6.38, "b": 7.38, "gamma": 106.9}}}, "ground_state": {"method": "r²SCAN", "program": "dft", "energy_above_hull_meV_per_atom": 6, "magnetic_order": "none"}, "notes_on_the_results": {"notes": ["As cut, the slab has an electric field inside, from a polar cut or from charge that passes between its sides, and it wasn't relaxed. Another termination of this face needn't have one. Such a field tilts a slab's levels, and makes its energy depend on its thickness. So its figures are unreliable, and none is given as a value."], "on_the_method": {"known_error": "None applies, since it gives no value."}}, "run_times": {"this_property": ["The learned potential PET-OMat, first guess at the structure, which DFT may not use (12 atoms): 7 s on 4 vCPUs (AMD EPYC).", "The learned potential PET-OMat, screening and relaxations of candidate slabs, 5 runs (at most 128 atoms): from 77 s (1 face) to 4.3 min (15 faces) on 16 vCPUs, summing to 10 min.", "r²SCAN relaxation in a fixed cell, 2 runs (9 k-points, cell with vacuum): 49 s (24 atoms, 8 steps) and 89 s (36 atoms, 4 steps) on 16 vCPUs.", "r²SCAN single point, 8 runs: from 15 s (24 atoms, 4 k-points, cell with vacuum) to 72 s (24 atoms, 45 k-points) on 4 vCPUs, summing to 3.7 min.", "r²SCAN single point, 19 runs: from 17 s (24 atoms, 40 k-points) to 12 min (72 atoms, 45 k-points, cell with vacuum) on 16 vCPUs, summing to 60 min.", "r²SCAN single point with band energies (36 atoms, 16 k-points, bands at 20 k-points, cell with vacuum): 2.0 min on 16 vCPUs (AMD EPYC).", "r²SCAN single point with band energies, 2 runs (12 atoms, bands at 1 k-point): 14 s (36 k-points) and 16 s (45 k-points) on 4 vCPUs (Intel Xeon).", "HSE06 single point with band energies (12 atoms, 45 k-points, bands at 4 k-points): 66 s on 16 vCPUs (AMD EPYC).", "HSE06 single point (24 atoms, 4 k-points, cell with vacuum): 98 s on 16 vCPUs (AMD EPYC).", "Together these used 21 vCPU-hours.", "These runs were for 9 cuts of its faces together."]}}